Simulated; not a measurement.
{"formula": "Rb2TlSbF6", "space_group": "R3", "property": "effective masses", "method": {"name": "r²SCAN without spin–orbit coupling or phonons, as the bare bands' conductivity masses, averaged over each edge's carriers at 300 K", "program": "The DFT code and BoltzTraP2 26.3.1", "known_error": "Without spin–orbit coupling, masses in compounds of Tl, Pb, Bi, Po or At can be far off, and in our tests on two lead chalcogenides were about four times the measured ones or more."}, "notes": ["A carrier's mass is the harmonic mean over directions.", "The distance to the next band is the least at one k-point, among the states within 0.1 eV of the edge.", "Spin–orbit coupling on its heavy atoms can change the masses markedly.", "Coordinates of k are in the reciprocal axes of the conventional cell.", "The remaining notes are on the crystal's structure and ground state.", "Without spin–orbit coupling, the gap in r²SCAN of a halide of Tl or Pb is typically about 10% too narrow.", "With spin–orbit coupling a gap in r²SCAN is usually too narrow, so it needn't be nearer the real one than the gap without."], "structure": {"cell": {"a": 6.858, "c": 15.171}, "sites": [["Rb", "3a", 0, 0, 0], ["Rb", "3a", 0, 0, 0.4966], ["Tl", "3a", 0, 0, 0.2558], ["Sb", "3a", 0, 0, 0.7445], ["F", "9b", 0.0286, 0.4092, 0.0311], ["F", "9b", 0.0392, 0.7989, 0.8307]], "relaxed_in": "r²SCAN", "starting_structure": "a calculated one from the Open Quantum Materials Database"}, "values": {"electron_mass_mₑ": 0.83, "electron_density_of_states_mass_mₑ": 1.8, "effective_density_of_conduction_states_at_300_K_per_cm3": 6.1e+19, "conduction_bottom_at": "zone-boundary point k = (0, 0.5, 1)", "distance_to_the_next_conduction_band_eV": 0.42, "hole_mass_mₑ": 1.9, "hole_masses_by_direction_mₑ": {"in the ab plane": 1.6, "along c": 2.5}, "hole_density_of_states_mass_mₑ": 1.8, "effective_density_of_valence_states_at_300_K_per_cm3": 6e+19, "valence_top_at": "Γ", "distance_to_the_next_valence_band_eV": 1.53}, "ground_state": {"method": "r²SCAN", "program": "dft", "energy_above_hull_meV_per_atom": 62, "magnetic_order": "none"}, "run_times": {"this_property": ["r²SCAN single point with band energies (10 atoms, 50 k-points, bands at 60 k-points): 19 s on 4 vCPUs (Intel Xeon).", "r²SCAN single point with band energies, 4 runs (10 atoms, 50 k-points): from 14 s (bands at 261 k-points) to 28 s (bands at 320 k-points) on 16 vCPUs (Intel Xeon), summing to 89 s.", "BoltzTraP2, band interpolation and Boltzmann transport (10 atoms, 3 bands, 569 irreducible k-points): 7 s on 4 vCPUs (AMD EPYC).", "Together these used 25 vCPU-minutes."]}}